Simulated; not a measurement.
{"title": "H₂O breaking the Ge–Ge dimer bond of (*Ge)₂(*GeH)GeH, with a second H₂O as the proton's relay, on Ge(100)-(2×1), with one H on each dimer atom", "sort": "cleavage of a dimer bond", "process": "chemical etching, by neutral molecules or atoms in a vacuum, with no ions, light or solvent", "equation": "(*Ge)₂(*GeH)GeH + H₂O(g) + H₂O(g) → (*Ge)₂GeH(OH) + *GeH₂ + H₂O(g)", "notation": "A star marks an atom that is bound to the rest of the solid, a dot a dangling bond, and (g) one molecule or atom in the gas.", "surface": "Ge(100)-(2×1), with one H on each dimer atom.", "molecules": ["H₂O, water"], "series": [{"series": "A molecule breaks one of a surface atom's bonds (the proton's relay: H₂O; the surface: Ge(100)-(2×1), with one H on each dimer atom; the site: 1; the bond: to *GeH (a dimer bond); the atom's end groups: H; the atom's bonds to the solid: 3)", "what_changes": "the etchant", "here": "H₂O"}, {"series": "A molecule breaks one of a surface atom's bonds (the etchant: H₂O; the surface: Ge(100)-(2×1), with one H on each dimer atom; the site: 1; the bond: to *GeH (a dimer bond); the atom's end groups: H; the atom's bonds to the solid: 3)", "what_changes": "the proton's relay", "here": "H₂O"}, {"series": "A molecule breaks one of a surface atom's bonds (the etchant: H₂O; the proton's relay: H₂O; the surface: Ge(100)-(2×1), with one H on each dimer atom; the site: 1; the atom's end groups: H; the atom's bonds to the solid: 3; the kind of bond: one to the solid)", "what_changes": "the bond", "here": "to *GeH (a dimer bond)"}, {"series": "A molecule breaks one of a surface atom's bonds (the etchant: H₂O; the proton's relay: H₂O; the surface: Ge(100)-(2×1), with one H on each dimer atom; the site: 1; the bond: to *GeH (a dimer bond); the atom's bonds to the solid: 3)", "what_changes": "the atom's end groups", "here": "H"}, {"series": "A molecule breaks one of a surface atom's bonds (the etchant: H₂O; the proton's relay: H₂O; the atom's end groups: H; the atom's bonds to the solid: 3; the kind of bond: one to the solid)", "what_changes": "the surface and its site, and where an atom has unlike bonds the one that breaks", "here": "Ge(100)-(2×1), with one H on each dimer atom; site 1; (*Ge)₂(*GeH)GeH; bond to *GeH (a dimer bond)"}], "method": {"slab": "The slab was cut from the bulk crystal, with 7 atomic layers and an H-capped back. The lowest 2 layers and their H are held. For this record DFT relaxed all but the 32 held atoms of the slab's 80 (Ge₅₆H₂₄), in a periodic cell of 11.31 by 11.31 Å at 90° (1.28 nm²) that is 27.5 Å high. The cell's sides and the held atoms' places were set beforehand, with our DFT code, another plane-wave PAW code.", "dft": "Plane-wave PAW DFT in VASP 6.6.1, with a cutoff of 500 eV, a 2×2 mesh of k-points shifted from Γ by 0.5 and 0.5 of a step, Gaussian smearing of 0.01 eV and a dipole correction. Each gas is one molecule in a box, at the same cutoff. The PAW datasets are VASP's Ge_GW, Ge_d, H_GW and O_GW_new, whose projectors are applied in real space on slabs. Of an element's two, the one with the d shell as valence is for its atoms in the bonds that the search named, those that leave, those bound to N, O or F before the step, and a gas's. Structures were converged on r²SCAN+rVV10's own forces, to 0.03 eV/Å unless a doubt says otherwise, by our optimiser, in which a learned potential only chooses the next point. A few later relaxations took BFGS steps instead. Each energy is then a single point from a fresh start, with its total moment held at a whole number. Where a closed shell on a slab had orbitals that polarise easily, or a narrow gap, a start with opposed moments was tried too, and a triplet if that won, if the gap was narrow or, in r²SCAN+rVV10, if one atom had filled and empty levels close together. A molecule with a small gap was tried at other total moments. Other methods began from r²SCAN+rVV10's moments, and on a slab kept an open shell's total. The lowest state is given, and that search can miss a lower one. The values in HSE06-D3(BJ), rev-vdW-DF2 and RPBE are such single points on r²SCAN+rVV10's structures, and not those methods' own minima or saddles. RPBE has no dispersion term, so can put a state that dispersion binds, as it does a large adsorbed molecule, far too high. Short launches in RPBE start each run, seed its spins, and print the charges of r²SCAN+rVV10's orbitals, which they then hold still. Their energies and forces, of which VASP can warn, aren't used. HSE06's exact exchange is on VASP's coarser grid (PRECFOCK = Fast), which by an estimate puts about 1% of such cases off by 0.02 to 0.05 eV, or over 10% of a small value.", "search": "Paths were searched with the potential PET-MAD (PET-MAD-S 1.6, learned from r²SCAN without spin), with D3(BJ) added. From 1 choice of reacting atoms it relaxed 179 poses with the bonds half made, tried to climb from 28 of them to saddles, and drove the bonds from 16 other starts, and found 16 paths, repeats included. 7 of the lowest paths were then tried in DFT. The record gives one that runs downhill from the gas if there is one, and otherwise the lowest, preferring those without side reactions. Each saddle has a negative curvature in DFT, and was followed down on both sides. A lower path, or another reaction altogether, may exist. Any barrier between the gas and the path's start wasn't searched for in DFT. Beside those counts, a second search from 40 new starts, with another learned potential, offered DFT two further paths. The lowest product was also sought by a second search, from new starts. DFT also relaxed an adsorbed form that an earlier search had met on this surface, for this step or another. That gave the adsorbed complex.", "clusters": "A value “on a cluster” is the slab's in HSE06-D3(BJ), plus the named method's less HSE06-D3(BJ)'s on H18Ge9O2, which is cut from each structure around the reacting atoms, with H on its 12 cut bonds. A gas is its own cluster. Those runs are PySCF's, all-electron and scalar-relativistic (X2C), with density fitting and no counterpoise correction. The functionals are in x2c-TZVPPall with added diffuse functions, and the VV10 and rVV10 terms are evaluated on densities that were converged without them. Whatever the cluster leaves out, such as most of a molecule's binding by dispersion, stays the hybrid's. As a test of the cut, the change from r²SCAN+rVV10 to HSE06-D3(BJ) in the barrier differs by 0.02 eV between cluster and slab, or 2% of that value. In six steps of deposition, ωB97M-V's values on a cluster lay a mean 0.07 eV (6%) from its values on the whole slab in our DFT code, mostly binding more, and 0.19 eV (25%) for one adsorption.", "zero_point_terms": "They are harmonic, from the vibrations of 14 atoms at and around the reacting bonds, with all the others held. DFT's are from central differences of 0.03 Å, which soften the turning of an X–H, so that a free H₂'s or HF's reads up to about 200i cm⁻¹. "}, "known_errors": ["Where 17 saddles from the same search were set against experiments, mostly for small molecules on silicon and metals, r²SCAN+rVV10's energy from the gas was off by 0.38 eV on average (70% of their mean size), and too low in 16. Against seven measured activation energies of eliminations from silanes, halodisilanes and germanes in the gas, r²SCAN+rVV10 with zero-point terms was off by 0.18 eV on average (8%), and missed our mark on the changes between like reactions (0.28 eV off, or about 100% of their mean size). On those molecules ωB97M-V (7%) and CCSD(T) (5%) met our marks. The highest step of one atom's removal didn't predict the measured activation energies of eight whole etches of Si and SiO₂, and missed our mark. Three of those, all by halogens or their atoms, had a stage for which no path to a stable product was found, and the other five were off by 0.8 eV on average (about 80%). These checks, and any counts of repeated searches, are from calculations in our DFT code, another code. The quickest 26 of 28 steps that were searched afresh in both codes had the same sort of outcome, though in one a search found only a part of the path. Their r²SCAN+rVV10 barriers and other energies differed by a mean 0.018 eV (under 2%), and by at most 0.05 eV but for two reaction energies (0.13 and 0.28 eV), whose searches probably found different products. The other 2 weren't compared.", "In a random 44 steps with a whole barrier, a harder search from another seed moved that by a mean 0.04 eV (3%), and lowered no highest saddle by over 0.05 eV, but in two it found only a barrier 0.3 or 0.5 eV (5 or 48%) higher. Of eight with a partial or stray path, it lowered one by 1.05 eV (75% of those barriers' mean). Of 11 with no barrier, it gave a saddle in one. ", "Energies are electronic ones, extrapolated to no smearing, with no zero-point, thermal or entropy terms and no spin–orbit coupling. They hold for this slab and coverage, and the slab's size wasn't varied for this case."], "reacting_bonds": {"mechanism_searched": "The reacting Ge atom gains OH, and the Ge atom from which it parts gains H. The proton goes by way of a second H₂O, which takes it and gives up one of its own.", "site_and_mechanism": "by a relay", "bonds_to_form": ["Ge49–O81", "O84–H82", "Ge52–H85"], "bonds_to_break": ["O81–H82", "O84–H85", "Ge49–Ge52"]}, "outcome": "Two saddles were found on the path.", "values": [{"quantity": "barrier", "definition": "The energy of saddle 1 less that of the adsorbed complex. It's the path's largest rise from a minimum to a later saddle. The path itself starts 0.12 eV above the latter, and no barrier between those two was calculated. Each method takes its own largest such value, among the sound states that it calculated, so in RPBE it's from the adsorbed complex to saddle 2.", "eV": {"r²SCAN+rVV10": 1.22, "HSE06-D3(BJ)": 1.24, "rev-vdW-DF2": 1.07, "RPBE": 1.12, "ωB97M-V on a cluster": 1.37}, "agreement": "The slab's 3 methods with dispersion span 0.17 eV, or 14% of r²SCAN+rVV10's value.", "zero_point_term_to_add_eV": {"r²SCAN+rVV10": 0.03}}, {"quantity": "saddle's energy from the gas", "definition": "The energy of saddle 1 less that of the reactants apart. It's negative where the saddle lies below the gas's level. Each method takes its own largest such value, among the sound states that it calculated, so in RPBE it's from the reactants apart to saddle 2.", "eV": {"r²SCAN+rVV10": 0.54, "HSE06-D3(BJ)": 0.64, "rev-vdW-DF2": 0.48, "RPBE": 1.2, "ωB97M-V on a cluster": 0.75}, "agreement": "The slab's 3 methods with dispersion agree on the sign, and span 0.16 eV, or 30% of r²SCAN+rVV10's value. RPBE, without dispersion, has the same sign as r²SCAN+rVV10.", "zero_point_term_to_add_eV": {"r²SCAN+rVV10": 0.15}}, {"quantity": "reverse barrier", "definition": "The energy of saddle 1 less that of the path's end. It's the largest such rise on the way back from the path's end. Each method takes its own largest such value, among the sound states that it calculated, so in RPBE it's from the path's end to saddle 2.", "eV": {"r²SCAN+rVV10": 0.89, "HSE06-D3(BJ)": 0.86, "rev-vdW-DF2": 0.73, "RPBE": 0.77, "ωB97M-V on a cluster": 1.07}, "agreement": "The slab's 3 methods with dispersion span 0.16 eV, or 18% of r²SCAN+rVV10's value.", "zero_point_term_to_add_eV": {"r²SCAN+rVV10": 0.09}}, {"quantity": "largest rise", "definition": "Each method's own largest rise from one state to a later one, between the reactants and the products, among the states that it calculated. In r²SCAN+rVV10 it's from the adsorbed complex to saddle 1.", "eV": {"r²SCAN+rVV10": 1.22, "HSE06-D3(BJ)": 1.24, "rev-vdW-DF2": 1.07, "RPBE": 1.2, "ωB97M-V on a cluster": 1.37}, "agreement": "The slab's 3 methods with dispersion span 0.17 eV, or 14% of r²SCAN+rVV10's value.", "zero_point_term_to_add_eV": {"r²SCAN+rVV10": 0.03}}, {"quantity": "adsorption energy", "definition": "The energy of the adsorbed complex less that of the reactants apart. It's negative where the gas binds, before it reacts. Only places near the reacting sites were searched.", "eV": {"r²SCAN+rVV10": -0.68, "HSE06-D3(BJ)": -0.6, "rev-vdW-DF2": -0.6, "RPBE": 0.08, "ωB97M-V on a cluster": -0.62}, "agreement": "The slab's 3 methods with dispersion agree on the sign, and span 0.08 eV, or 12% of r²SCAN+rVV10's value. RPBE, without dispersion, has the opposite sign to r²SCAN+rVV10.", "zero_point_term_to_add_eV": {"r²SCAN+rVV10": 0.12}}, {"quantity": "reaction energy", "definition": "The energy of the products apart less that of the reactants apart. It's negative where the step releases energy. The surface after was relaxed from this path's end, and may not be in its lowest form.", "eV": {"r²SCAN+rVV10": 0.05, "HSE06-D3(BJ)": 0.13, "rev-vdW-DF2": 0.09, "RPBE": 0.43, "ωB97M-V on a cluster": 0.03}, "agreement": "The slab's 3 methods with dispersion agree on the sign, and span 0.08 eV. RPBE, without dispersion, has the same sign as r²SCAN+rVV10.", "zero_point_term_to_add_eV": {"r²SCAN+rVV10": -0.02}}, {"quantity": "reaction energy to the lowest product found", "definition": "The same equation's energy, to the lowest product found, which was built from another form of it by exchanging the places of unlike groups on one or two atoms, and relaxed by DFT. No path to that product was calculated. This case's series take this value. Its route or site: by a relay. In it Ge49 is bonded to H73, O81, Ge42 and Ge41; Ge52 is bonded to H76, H85, Ge45 and Ge44; O81 is bonded to H83 and Ge49; H85 is bonded to Ge52.", "eV": {"r²SCAN+rVV10": -0.04, "HSE06-D3(BJ)": 0.06, "rev-vdW-DF2": 0.02, "RPBE": 0.45}, "agreement": "The slab's 3 methods with dispersion disagree on the sign, and span 0.10 eV. RPBE, without dispersion, has the opposite sign to r²SCAN+rVV10."}, {"quantity": "reaction energy before anything leaves", "definition": "The energy of the path's end less that of the reactants apart.", "eV": {"r²SCAN+rVV10": -0.35, "HSE06-D3(BJ)": -0.22, "rev-vdW-DF2": -0.26, "RPBE": 0.43, "ωB97M-V on a cluster": -0.32}, "agreement": "The slab's 3 methods with dispersion agree on the sign, and span 0.13 eV, or 37% of r²SCAN+rVV10's value. RPBE, without dispersion, has the opposite sign to r²SCAN+rVV10.", "zero_point_term_to_add_eV": {"r²SCAN+rVV10": 0.06}}, {"quantity": "desorption energy of what leaves", "definition": "The energy of the products apart less that of the path's end. It includes the surface's relaxation afterwards, and no barrier to it was searched for.", "eV": {"r²SCAN+rVV10": 0.4, "HSE06-D3(BJ)": 0.35, "rev-vdW-DF2": 0.34, "RPBE": 0.0, "ωB97M-V on a cluster": 0.35}, "agreement": "The slab's 3 methods with dispersion agree on the sign, and span 0.06 eV, or 15% of r²SCAN+rVV10's value.", "zero_point_term_to_add_eV": {"r²SCAN+rVV10": -0.08}}], "rate_constants": {"about": "log₁₀ of rates in s⁻¹ over one saddle at one site, by harmonic transition-state theory. Each takes its method's energies, and r²SCAN+rVV10's quantum vibrations of the atoms that the zero-point terms cover, with those under 50 cm⁻¹ raised to that. The spread is that of the methods with dispersion. It isn't the whole error, since tunnelling, other paths, anharmonic motion and the other atoms' entropy are left out. None is given where a barrier is too low for the theory, or from a molecule that the method binds by under 3kT. They haven't been checked against measurements, and aren't rates of growth or etching.", "tables": [{"of": "From the adsorbed complex over saddle 1. The molecule can desorb instead, so this doesn't rank gases by how readily they react.", "rates": [{"celsius": 25, "log10_per_second": {"r²SCAN+rVV10": -9.6, "HSE06-D3(BJ)": -9.9, "rev-vdW-DF2": -7.0, "RPBE": null, "ωB97M-V on a cluster": -12.1}, "spread_in_decades": 5.1}, {"celsius": 250, "log10_per_second": {"r²SCAN+rVV10": -0.8, "HSE06-D3(BJ)": -1.0, "rev-vdW-DF2": 0.6, "RPBE": null, "ωB97M-V on a cluster": -2.3}, "spread_in_decades": 2.9}, {"celsius": 600, "log10_per_second": {"r²SCAN+rVV10": 3.7, "HSE06-D3(BJ)": 3.6, "rev-vdW-DF2": 4.6, "RPBE": null, "ωB97M-V on a cluster": 2.9}, "spread_in_decades": 1.7}]}, {"of": "Backwards from the path's end over saddle 1. The molecule can desorb instead, so this doesn't rank gases by how readily they react.", "rates": [{"celsius": 25, "log10_per_second": {"r²SCAN+rVV10": -4.3, "HSE06-D3(BJ)": -3.9, "rev-vdW-DF2": -1.7, "RPBE": null, "ωB97M-V on a cluster": -7.4}, "spread_in_decades": 5.7}, {"celsius": 250, "log10_per_second": {"r²SCAN+rVV10": 2.7, "HSE06-D3(BJ)": 3.0, "rev-vdW-DF2": 4.2, "RPBE": null, "ωB97M-V on a cluster": 1.0}, "spread_in_decades": 3.2}, {"celsius": 600, "log10_per_second": {"r²SCAN+rVV10": 6.4, "HSE06-D3(BJ)": 6.6, "rev-vdW-DF2": 7.3, "RPBE": null, "ωB97M-V on a cluster": 5.4}, "spread_in_decades": 1.9}]}]}, "states": {"about": "All of these are r²SCAN+rVV10's, unless a key names another method. An atom's number is its place in the cell, and a bonded neighbour is any atom within about 1.3 times the sum of the covalent radii, which at a saddle can be a mere contact. Energies count from the surface before the step, with any arriving gas far away. An imaginary wavenumber is from DFT's curvature along a direction that the optimiser's model gave, so its size is roughly a lower limit. Stiff vibrations are the harmonic ones above 1300 cm⁻¹, of the atoms around the reacting bonds alone. A slab's gap and edges are those of the whole thin slab at its k-points, surface states and underside included, so they aren't the material's own. Those points omit Γ, so they can overstate even the slab's gap, and serve only to compare states. Where a molecule has no bound empty level, its LUMO is a state of its box. The dipole is the whole cell's, and is positive where its positive end is on top. Bader's charges are left out where their basins were doubtful, and on a slab with covalent bonds between like atoms, where their signs can mislead. Hirshfeld's are on another scale, and are usually several times smaller. ", "in_order": [{"state": "the surface before the step", "is": "a minimum", "lengths_Å": {"Ge49–Ge52": 2.5}, "stiff_vibrations_per_cm": [2048, 2055], "bonded_neighbours_Å": {"Ge49": "H73 1.54, Ge41 2.45, Ge42 2.45, Ge52 2.50", "Ge52": "H76 1.54, Ge44 2.45, Ge45 2.45, Ge49 2.50"}, "hirshfeld_charges_e": {"Ge49": 0.06, "Ge52": 0.06}, "gap_eV": {"r²SCAN+rVV10": 1.38, "HSE06-D3(BJ)": 1.74}, "band_edges_from_the_vacuum_eV": {"r²SCAN+rVV10": {"highest_filled": -4.92, "lowest_empty": -3.54}, "HSE06-D3(BJ)": {"highest_filled": -5.11, "lowest_empty": -3.37}}, "dipole_e_Å": -0.02}, {"state": "the first arriving gas", "is": "a molecule of H₂O", "lengths_Å": {"O81–H82": 0.96}, "stiff_vibrations_per_cm": [1629, 3778, 3882], "bonded_neighbours_Å": {"O81": "H82 0.96, H83 0.96", "H82": "O81 0.96"}, "hirshfeld_charges_e": {"O81": -0.31, "H82": 0.15}, "homo_lumo_gap_eV": {"r²SCAN+rVV10": 7.19, "HSE06-D3(BJ)": 7.95}}, {"state": "the second arriving gas", "is": "a molecule of H₂O", "lengths_Å": {"O84–H85": 0.96}, "stiff_vibrations_per_cm": [1629, 3778, 3882], "bonded_neighbours_Å": {"O84": "H85 0.96, H86 0.96", "H85": "O84 0.96"}, "hirshfeld_charges_e": {"O84": -0.31, "H85": 0.15}, "homo_lumo_gap_eV": {"r²SCAN+rVV10": 7.19, "HSE06-D3(BJ)": 7.95}}, {"state": "the adsorbed complex", "is": "a minimum off the path, the lowest that was found with the gas whole, which may lie at another site", "energy_eV": -0.68, "lengths_Å": {"O84–H82": 3.66, "O81–H82": 0.96, "O84–H85": 0.97, "O84–Ge42": 3.29, "O84–Ge49": 3.36}, "stiff_vibrations_per_cm": [1615, 1634, 2048, 2075, 3627, 3727, 3816, 3824], "bonded_neighbours_Å": {"Ge42": "Ge50 2.44, Ge49 2.44, Ge37 2.46, Ge34 2.48", "Ge49": "H73 1.54, Ge42 2.44, Ge41 2.45, Ge52 2.49", "O81": "H83 0.96, H82 0.96", "H82": "O81 0.96", "O84": "H86 0.96, H85 0.97", "H85": "O84 0.97"}, "hirshfeld_charges_e": {"Ge42": 0.02, "Ge49": 0.07, "O81": -0.24, "H82": 0.14, "O84": -0.28, "H85": 0.11}, "gap_eV": {"r²SCAN+rVV10": 1.38, "HSE06-D3(BJ)": 1.74}, "dipole_e_Å": 0.09}, {"state": "the path's start", "is": "a minimum", "energy_eV": -0.56, "lengths_Å": {"Ge49–O81": 3.3, "O84–H82": 1.87, "Ge52–H85": 3.23, "O81–H82": 0.98, "O84–H85": 0.96, "Ge49–Ge52": 2.5}}, {"state": "saddle 1", "is": "a saddle", "energy_eV": 0.54, "lengths_Å": {"Ge49–O81": 2.13, "O84–H82": 1.65, "Ge52–H85": 3.52, "O81–H82": 1.0, "O84–H85": 0.97, "Ge49–Ge52": 3.14}, "angles_deg": {"H82–O81–Ge49": 106, "Ge52–Ge49–O81": 72, "O81–H82–O84": 172, "H85–O84–H82": 111, "O84–H85–Ge52": 109, "Ge49–Ge52–H85": 76}, "stiff_vibrations_per_cm": [1627, 1669, 1908, 1953, 3031, 3519, 3629, 3770], "bonded_neighbours_Å": {"Ge49": "H73 1.56, O81 2.13, Ge41 2.44, Ge42 2.45", "Ge52": "H76 1.57, Ge45 2.44, Ge44 2.44", "O81": "H83 0.98, H82 1.00, Ge49 2.13", "H82": "O81 1.00", "O84": "H85 0.97, H86 0.97", "H85": "O84 0.97"}, "hirshfeld_charges_e": {"Ge49": 0.16, "Ge52": -0.04, "O81": -0.19, "H82": 0.12, "O84": -0.22, "H85": 0.16}, "gap_eV": {"r²SCAN+rVV10": 1.42, "HSE06-D3(BJ)": 1.77}, "dipole_e_Å": 0.11}, {"state": "intermediate 1", "is": "a minimum", "energy_eV": 0.11, "lengths_Å": {"Ge49–O81": 1.93, "O84–H82": 1.61, "Ge52–H85": 3.66, "O81–H82": 1.01, "O84–H85": 0.97, "Ge49–Ge52": 4.03}}, {"state": "saddle 2", "is": "a saddle", "energy_eV": 0.45, "lengths_Å": {"Ge49–O81": 1.88, "O84–H82": 1.08, "Ge52–H85": 1.93, "O81–H82": 1.38, "O84–H85": 1.14, "Ge49–Ge52": 4.46}, "angles_deg": {"H82–O81–Ge49": 126, "Ge52–Ge49–O81": 60, "O81–H82–O84": 169, "H85–O84–H82": 98, "O84–H85–Ge52": 168, "Ge49–Ge52–H85": 62}, "imaginary_wavenumber_per_cm": 335, "stiff_vibrations_per_cm": [1509, 1660, 1954, 2039, 2076, 3657, 3753], "bonded_neighbours_Å": {"Ge49": "H73 1.55, O81 1.88, Ge41 2.43, Ge42 2.44", "Ge52": "H76 1.56, H85 1.93, Ge45 2.47, Ge44 2.47", "O81": "H83 0.97, Ge49 1.88", "H82": "O84 1.08", "O84": "H86 0.97, H82 1.08, H85 1.14", "H85": "O84 1.14, Ge52 1.93"}, "hirshfeld_charges_e": {"Ge49": 0.21, "Ge52": -0.03, "O81": -0.24, "H82": 0.12, "O84": -0.15, "H85": 0.06}, "gap_eV": {"r²SCAN+rVV10": 1.46, "HSE06-D3(BJ)": 1.81}, "dipole_e_Å": 0.13}, {"state": "the path's end", "is": "a minimum", "energy_eV": -0.35, "lengths_Å": {"Ge49–O81": 1.82, "O84–H82": 0.98, "Ge52–H85": 1.52, "O81–H82": 1.77, "O84–H85": 2.59, "Ge49–Ge52": 4.43}, "stiff_vibrations_per_cm": [1641, 2011, 2062, 2161, 3495, 3792, 3826], "bonded_neighbours_Å": {"Ge49": "H73 1.55, O81 1.82, Ge42 2.44, Ge41 2.44", "Ge52": "H85 1.52, H76 1.54, Ge44 2.43, Ge45 2.44", "O81": "H83 0.96, Ge49 1.82", "H82": "O84 0.98", "O84": "H86 0.96, H82 0.98", "H85": "Ge52 1.52"}, "hirshfeld_charges_e": {"Ge49": 0.21, "Ge52": 0.11, "O81": -0.27, "H82": 0.1, "O84": -0.29, "H85": -0.05}, "gap_eV": {"r²SCAN+rVV10": 1.5, "HSE06-D3(BJ)": 1.86}, "dipole_e_Å": 0.09}, {"state": "the surface after the step", "is": "a minimum", "lengths_Å": {"Ge49–O81": 1.81, "Ge52–H85": 1.53, "Ge49–Ge52": 4.38}, "stiff_vibrations_per_cm": [2013, 2056, 2136, 3803], "bonded_neighbours_Å": {"Ge49": "H73 1.55, O81 1.81, Ge42 2.45, Ge41 2.45", "Ge52": "H85 1.53, H76 1.54, Ge45 2.43, Ge44 2.43", "O81": "H83 0.96, Ge49 1.81", "H85": "Ge52 1.53"}, "hirshfeld_charges_e": {"Ge49": 0.22, "Ge52": 0.11, "O81": -0.31, "H85": -0.05}, "gap_eV": {"r²SCAN+rVV10": 1.49, "HSE06-D3(BJ)": 1.85}, "band_edges_from_the_vacuum_eV": {"r²SCAN+rVV10": {"highest_filled": -4.8, "lowest_empty": -3.31}, "HSE06-D3(BJ)": {"highest_filled": -4.99, "lowest_empty": -3.14}}, "dipole_e_Å": 0.06}, {"state": "the leaving gas", "is": "a molecule of H₂O", "lengths_Å": {"O84–H82": 0.96}, "stiff_vibrations_per_cm": [1636, 3782, 3885], "bonded_neighbours_Å": {"H82": "O84 0.96", "O84": "H82 0.96, H86 0.96"}, "hirshfeld_charges_e": {"H82": 0.15, "O84": -0.31}, "homo_lumo_gap_eV": {"r²SCAN+rVV10": 7.19, "HSE06-D3(BJ)": 7.95}}]}, "structures": {"about": "Positions in Å of the reacting groups and the atoms that hold them, with the vacuum along +z. The minima and saddles are r²SCAN+rVV10's. The slab is periodic in its plane, so two bonded atoms may be printed a cell apart.", "the path's start": "Ge41 4.32 4.16 14.04; Ge42 7.15 6.99 14.01; Ge44 6.98 1.50 14.04; Ge45 9.82 4.33 14.01; Ge49 6.19 5.14 15.29; Ge52 7.96 3.37 15.28; H73 5.82 5.58 16.71; H76 8.42 2.99 16.70; O81 5.63 2.91 17.65; H82 6.24 3.47 18.17; H83 5.40 2.18 18.23; O84 7.54 4.59 18.90; H85 8.30 4.37 18.34; H86 7.34 5.50 18.67", "saddle 1": "Ge41 4.28 4.14 14.00; Ge42 7.17 7.01 13.99; Ge44 7.05 1.52 14.07; Ge45 9.79 4.27 14.05; Ge49 5.72 5.57 15.35; Ge52 7.95 3.37 15.39; H73 4.79 6.62 16.05; H76 8.67 2.68 16.60; O81 5.93 4.89 17.35; H82 6.71 5.40 17.73; H83 6.31 4.00 17.20; O84 8.12 6.10 18.22; H85 8.88 5.54 17.99; H86 8.31 6.95 17.79", "saddle 2": "Ge41 4.23 4.16 13.98; Ge42 7.15 7.05 14.01; Ge44 7.08 1.53 14.10; Ge45 9.80 4.21 14.04; Ge49 5.40 5.88 15.25; Ge52 8.57 2.77 15.63; H73 4.37 6.95 15.69; H76 9.66 1.66 15.73; O81 5.90 5.25 16.95; H82 7.20 5.18 17.42; H83 5.49 4.39 17.11; O84 8.19 4.92 17.77; H85 8.36 4.03 17.08; H86 8.82 5.61 17.49", "the path's end": "Ge41 4.27 4.17 14.00; Ge42 7.16 7.05 14.05; Ge44 7.03 1.45 14.02; Ge45 9.86 4.29 14.07; Ge49 5.45 5.85 15.31; Ge52 8.58 2.71 15.41; H73 4.38 6.89 15.75; H76 9.59 1.69 15.96; O81 6.11 5.21 16.88; H82 7.76 5.44 17.46; H83 5.40 4.86 17.44; O84 8.72 5.55 17.61; H85 7.84 3.33 16.59; H86 8.79 6.31 18.20"}, "run_times": ["search for the step's paths with the learned potential PET-MAD and D3(BJ) (86 atoms): 6,977 s on 16 vCPUs (AMD EPYC).", "starts for a second search with the learned potential PET-MAD and D3(BJ) (86 atoms): 323 s on 8 vCPUs (AMD EPYC).", "searches for saddles and their ends with a learned potential, and not DFT (86 atoms): 160 s on one shared H100.", "single points on a second search's paths with the learned potential PET-MAD and D3(BJ) (86 atoms): 116 s on 4 vCPUs (AMD EPYC).", "search for the lowest product with the learned potential PET-MAD and D3(BJ), 2 runs (83 to 86 atoms): 321 to 358 s each on 16 vCPUs (AMD EPYC).", "first guesses at the step's saddles with the learned potential PET-MAD and D3(BJ) (83 atoms): 326 s on 16 vCPUs (AMD EPYC).", "relaxations with a learned potential, and not DFT (83 atoms): 51 s on one shared H100.", "checks of the proposed structures with the learned potential PET-MAD and D3(BJ) (83 atoms): 10 s on 8 vCPUs (Intel Xeon).", "single points of a molecule or a capped cluster in HSE06-D3(BJ), ωB97M-V, r²SCAN+rVV10, in a triple-zeta basis, in PySCF, 2 runs (23 to 26 atoms): 293 to 461 s each on 16 vCPUs (AMD EPYC).", "single points of a molecule or a capped cluster in HSE06-D3(BJ), ωB97M-V, r²SCAN+rVV10, in a triple-zeta basis, in PySCF, 2 runs (3 atoms): 9 to 12 s each on 8 vCPUs (AMD EPYC, Intel Xeon).", "single points of a molecule or a capped cluster in HSE06-D3(BJ), ωB97M-V, r²SCAN+rVV10, in a triple-zeta basis, in PySCF, 4 runs (29 atoms): 305 to 350 s each on 32 vCPUs (AMD EPYC, Intel Xeon)."]}